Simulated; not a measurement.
{"formula": "Sc3Co2Sn4", "space_group": "C2/m", "property": "relaxed structure and formation energy", "method": {"name": "r²SCAN", "program": "dft", "known_error": "On magnetic metals in our tests, it missed measured formation enthalpies by 0.08 eV per atom and volumes by 2% on average. Its competing phases and elements may have used any of our builds. Put on one zero, their energies agreed within 0.13 meV per atom in nine of ten, but about one magnetic run in fifty ended in another state."}, "notes": ["A learned potential took the relaxation's first steps, and DFT finished it. No distortion of lower symmetry was looked for, except any that an order of spins or orbitals brings, so the crystal may be unstable against one.", "The values with spin–orbit coupling rest on a further run, with no atom moved and the spins started along c. All the others leave it out.", "The hull is built from a list of measured and predicted phases of these elements, in the same method. Most of those were relaxed by a learned potential and then loosely by DFT, which in a few left the potential's cell as it was.", "In our tests the cohesive energies of 22 transition metals missed by 0.4 eV per atom on average, and a compound carries its elements' errors in proportion.", "The states at the Fermi level are averaged over about 0.1 eV.", "A label such as Sc1 counts that element's sites, in the structure's order.", "The formation energy is relative to hcp Sc (ferromagnetic in r²SCAN, unlike the real metal; the moments lower that metal by about 40 meV per Sc atom), ferromagnetic fcc Co (lower in r²SCAN than its usual form) and grey Sn.", "Our list of phases has no other structure of this formula, so none was compared.", "r²SCAN puts the magnetic metals Cr, Fe and Co too low in energy beside many of their compounds, so one that has been made can seem unstable, most of all where that element is among its competing phases. In our tests, the formation energies of CoSb, Co₂P, Zr₂Co, HfCo₂, FeGe, FeSi and Cr₃Si lay about 0.1 to 0.2 eV per atom above measured ones, but those of Pt's alloys with Cr or Fe (CrPt₃, FePt, FePt₃ and Fe₃Pt) lay about as far below. r²SCAN puts grey tin, the reference for Sn, about 0.1 eV per atom too far below white tin, the metal (against the real difference in Mehl et al., arXiv:2010.07168). So a metal's formation energy can be about 0.1 eV too high for each Sn atom, as our fit to measured intermetallics also finds, with a wide scatter. That changes its energy above the hull only where elemental Sn is a competing phase.", "r²SCAN can give a metal moments that are too large, or that the real one lacks, and can choose the wrong order."], "caution": "Some of these results are doubtful; see the notes after them.", "values": {"formation_energy_eV_per_atom": -0.417, "energy_above_hull_meV_per_atom": 58, "cohesive_energy_eV_per_atom": 4.26, "band_gap_eV": 0.0, "states_at_fermi_level_per_eV_per_atom": 0.46, "unenhanced_sommerfeld_coefficient_mJ_per_K2_per_mol_of_atoms": 1.09, "density_g_per_cm3": 6.57, "volume_Å3_per_atom": 20.42, "magnetic_order": "antiferromagnetic", "kind_of_order_is_decided_in_this_method": true, "net_moment_μB_per_formula_unit": 0.0, "formation_energy_with_spin_orbit_eV_per_atom": -0.417, "band_gap_with_spin_orbit_eV": 0.0, "states_at_fermi_level_with_spin_orbit_per_eV_per_atom": 0.46, "dimensions_of_bonding": 3, "is_polar": false, "nearest_neighbours_Å": {"Co–Sn": 2.53, "Sc–Co": 2.71, "Sc–Sn": 2.96}, "neighbours": {"Sc1": "8 Sn (4 at 2.96, 2 at 3.00 and 2 at 3.53 Å)", "Sc2": "4 Co (1 at 2.71, 2 at 2.92 and 1 at 3.52 Å), 8 Sn at 3.10 to 3.23 Å and 1 Sc at 3.47 Å", "Co": "4 Sn (2 at 2.53, 1 at 2.54 and 1 at 2.59 Å), 4 Sc (1 at 2.71, 2 at 2.92 and 1 at 3.52 Å) and 2 Co at 2.91 Å", "Sn1": "3 Co (2 at 2.53 and 1 at 2.59 Å), 1 Sn at 2.96 Å and 6 Sc at 3.00 to 3.23 Å", "Sn2": "1 Co at 2.54 Å, 2 Sn at 2.92 Å and 6 Sc at 2.96 to 3.53 Å"}, "lowest_mixture_of_other_formulas": [{"formula": "ScCo2Sn", "space_group": "Fm-3m", "share_of_atoms": 0.444, "formation_energy_eV_per_atom": -0.364, "structure_is_from": "the Materials Project"}, {"formula": "ScSn2", "space_group": "I4_1/amd", "share_of_atoms": 0.333, "formation_energy_eV_per_atom": -0.473, "structure_is_from": "the Materials Project"}, {"formula": "ScSn", "space_group": "I4_1/amd", "share_of_atoms": 0.222, "formation_energy_eV_per_atom": -0.695, "structure_is_by_analogy": true}], "energy_above_that_mixture_meV_per_atom": 58}, "structure": {"cell": {"a": 10.803, "b": 4.341, "c": 8.307, "beta": 109.35}, "sites": [["Sc", "2a", 0, 0, 0], ["Sc", "4i", 0.3582, 0, 0.3234], ["Co", "4i", 0.3038, 0, 0.6197], ["Sn", "4i", 0.0769, 0, 0.382], ["Sn", "4i", 0.3028, 0, 0.9246]], "relaxed_in": "r²SCAN", "before_relaxation": {"source": "a calculated one from the Alexandria database", "space_group": "C2/m", "cell": {"a": 10.848, "b": 4.329, "c": 8.261, "beta": 108.62}, "sites": [["Sc", "2a", 0, 0, 0], ["Sc", "4i", 0.3603, 0, 0.3232], ["Co", "4i", 0.3018, 0, 0.6111], ["Sn", "4i", 0.0776, 0, 0.3804], ["Sn", "4i", 0.303, 0, 0.9202]]}}, "notes_on_the_results": {"notes": ["In its magnetic order, a distortion shifts atoms by up to 0.01 Å, which is averaged out in the structure that is given."]}, "run_times": {"relaxation_and_ground_state": ["The learned potential PET-OMat, first guess at the structure, which DFT may not use (9 atoms): 12 s on 4 vCPUs (AMD EPYC).", "r²SCAN single point, 2 runs (9 atoms): 12 s (192 k-points, light settings) and 17 s (60 k-points, spin-polarised) on 4 vCPUs (AMD EPYC).", "r²SCAN single point, 19 runs (spin-polarised): from 10 s (9 atoms, 192 k-points, light settings) to 81 s (18 atoms, 288 k-points) on 16 vCPUs (AMD EPYC), summing to 8.0 min.", "r²SCAN relaxation, 3 runs (spin-polarised): from 22 s (9 atoms, 240 k-points, 7 steps) to 80 s (18 atoms, 120 k-points, 6 steps) on 16 vCPUs (AMD EPYC), summing to 2.6 min.", "r²SCAN single point with band energies (18 atoms, 288 k-points, bands at 357 k-points, spin-polarised): 3.4 min on 16 vCPUs (AMD EPYC).", "r²SCAN single point with density of states (18 atoms, 60 k-points, 480-point k-mesh for the density of states, spin-polarised): 45 s on 16 vCPUs (AMD EPYC).", "r²SCAN+SOC single point with density of states (18 atoms, 60 k-points, 480-point k-mesh for the density of states): 4.3 min on 16 vCPUs (AMD EPYC).", "Together these used 5.1 vCPU-hours."]}}